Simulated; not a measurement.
{"what": "The least recoil energy that knocks HfCl off a surface, as in sputtering and in the ion step of plasma atomic layer etching", "surface": "bare amorphous HfO₂, then modified (O replaced by 2 Cl: 1 in the cell, or 0.8 per nm²)", "kick": "It's given to the group HfCl, led by its Hf, with ligands that it shared with its neighbours, along the outward normal. All its atoms get the same velocity, whereas a real collision usually hits one. Of a recoil of the Hf alone, only 83% would be the motion of the group as a whole, so its threshold could be quite different.", "series": "Other records change the material, its ending, the modifier, its coverage, the kicked atoms or the angle.", "method": "Born–Oppenheimer molecular dynamics in plane-wave PAW DFT, with r²SCAN in VASP, a cutoff of 400 eV and no dipole correction. It has Γ alone, Gaussian smearing of 0.08 eV, whose free energy it follows, and the PAW files Cl, H, Hf_pv and O.", "search": "The kicked atoms are given one common velocity, and the rest start still, at 0 K. Velocity Verlet moves them on VASP's forces, with no thermostat and a time step that keeps each move under about 0.1 Å. As bonds stretch, the electrons are solved again from spin-polarised starts, and a lower state is taken. A trial near the threshold then goes back to about where that state became the lower. The energy that it still gains is added to the outward motion of the kicked atoms and their ligands. A trial ends once the leading atom has turned back, or has come clear, with whatever it carries, by 2.5 Å more than the covalent radii's sum and at least 4 Å, or by 0.8 Å less once it's over the whole slab and pulled by under 0.2 eV/Å. One that does neither in 1.6 ps or 700 steps, or that nears the slab's next image, counts as not leaving. One that is clear counts as leaving if it has energy to spare. That is its kinetic energy along the normal, less the binding that remains and the numerical drift of the total energy, of which a hot molecule, or one with atoms that weren't kicked, is charged only its rise's share. The binding comes from the slab and the fragment calculated apart, each neutral and as it stands. Kicks are tried until one that takes it off and one that doesn't lie within 6%. That assumes that a stronger kick never does less, which can fail where the atom runs into others or can take them with it. Where that seemed likely, a weaker kick was tried too.", "limits": "This is one site and one direction, and counts only the first flight. What leaves is taken to be neutral, and the electrons stay in their lowest state that was found. Their total spin is free to change, which a real flight may be too quick for, and would then cost more. There are no vibrations, which would spread the threshold, and no spin–orbit coupling, which would lower it for a heavy open-shell atom. It isn't the ion energy at which sputtering begins, since an ion passes on only part of its energy, and that has to be turned outwards.", "check_against_measurements": "Three thresholds in r²SCAN were checked against electron-beam damage. A threshold's largest part is the energy to free an atom, which was checked by 24 elements' cohesive energies, without zero-point or spin–orbit terms. In r²SCAN those are a mean of 0.36 eV (6%) off, and the differences between elements 0.51 eV (25%), of which 94% have the right sign. The three thresholds meet the marks that were set beforehand, and those differences miss theirs, of 20%. Neither check has a surface of this sort, so it's unchecked.", "slab": "Hf₂₈Cl₂H₆O₅₈, over 119 Å². The slab was cut from a glass that the learned potential PET-MAD-S 1.6 quenched from the melt, and that r²SCAN+rVV10 relaxed to zero stress. Its lower part is held, and carries three split water molecules. That potential placed the water, and annealed the slab, and r²SCAN+rVV10 then chose among several forms. Of the surface before its modification: This is one patch of 1.2 nm² of one glass, whose sites differ from each other and from other patches'. The modified layer is the lowest, in r²SCAN+rVV10 in our DFT code, of those that learned potentials proposed after 5,182 trial structures. A plasma leaves a layer that is less ordered, and often thicker. Its lattice is r²SCAN+rVV10's, from our DFT code. Its free atoms were relaxed in r²SCAN in VASP, to a largest force of 0.04 eV/Å.", "threshold_in_r²SCAN": {"eV": 20.3, "between_eV": [19.39, 20.46], "found": "where the spare energy vanishes, by interpolation", "the_Hf_leaves_just_above_it_as": "HfClO₂"}, "doubts": ["Some of these results are doubtful; see the notes after them."], "the_kicked_atoms": {"about": "In r²SCAN, before the kick. Bonds are judged by distance, up to 1.25 times the covalent radii's sum, but none is counted between a compound's cations, and only one for an H on a non-metal. Bader's charges scatter by about 0.1 e between like atoms.", "kicked_mass_Da": 213.9, "depth_of_the_Hf_under_the_highest_atom_Å": 1.5, "bonds_to_the_rest_Å": {"Hf–O": [1.98, 1.99, 2.04, 2.06, 2.45], "Cl–Hf": [2.64]}, "bonds_within_the_group_Å": {"Hf–Cl": [2.56]}, "in_the_way": "Going straight, a kicked Hf would pass 1.76 Å from O 79. They're 1.99 Å apart at rest, and their covalent radii sum to 2.41. That atom is carried off too.", "Bader_charges_e": {"the_kicked_Hf": 2.55, "the_whole_group": 1.87, "mean_of_the_atoms_that_hold_it": {"Hf": 2.63, "O": -1.27}}, "the_slab's_gap_on_these_k_points_eV": 4.4}, "frozen_removal_energy": {"about": "The energy to take the kicked atoms far away with every atom frozen, theirs and the slab's, as single points on the r²SCAN structure. The slab and the free atoms are each neutral, and each the lowest that a few starting spins led to. The other methods start from r²SCAN's electronic states, and only rVV10 has long-range dispersion. Nothing relaxes, so it's more than a desorption energy.", "eV": {"r²SCAN": 20.54, "r²SCAN+rVV10": 20.94, "PBEsol": 20.64, "RPBE": 18.21, "HSE06": 20.31}, "the_methods": "agree that it costs energy", "spread_eV": 2.74, "spread_%_of_r²SCAN's": 13.3, "moments_in_r²SCAN_μB": {"free HfCl": 1, "the slab that is left": 3.0}}, "trials_in_r²SCAN": [{"kick_eV": 19.39, "outcome": "HfClO₂ comes clear, but would fall back", "after_fs": 341, "steps_calculated": 127, "highest_rise_of_the_group's_centre_Å": 5.93, "kinetic_energy_along_the_normal_eV": 0.51, "binding_that_remains_eV": 1.34, "spare_eV": -1.07, "drift_of_the_total_energy_%_of_the_kick": 2.4}, {"kick_eV": 20.46, "outcome": "HfClO₂ leaves", "after_fs": 292, "steps_calculated": 114, "highest_rise_of_the_group's_centre_Å": 6.21, "kinetic_energy_along_the_normal_eV": 1.65, "binding_that_remains_eV": 1.11, "spare_eV": 0.23, "gained_by_changes_of_spin_state_eV": 0.02, "drift_of_the_total_energy_%_of_the_kick": 2.5}, {"kick_eV": 21.0, "outcome": "HfClO₂ leaves", "after_fs": 283, "steps_calculated": 115, "highest_rise_of_the_group's_centre_Å": 6.36, "kinetic_energy_along_the_normal_eV": 2.14, "binding_that_remains_eV": 1.23, "spare_eV": 0.63, "gained_by_changes_of_spin_state_eV": 0.02, "drift_of_the_total_energy_%_of_the_kick": 2.2}, {"kick_eV": 29.05, "outcome": "HfClO₂ leaves", "after_fs": 159, "steps_calculated": 84, "highest_rise_of_the_group's_centre_Å": 5.85, "kinetic_energy_along_the_normal_eV": 11.34, "binding_that_remains_eV": 0.94, "spare_eV": 10.2, "gained_by_changes_of_spin_state_eV": 0.02, "drift_of_the_total_energy_%_of_the_kick": 0.9}], "the_slowest_flight_that_left": {"about": "In r²SCAN, after the kick of 20.46 eV. The rise, the kinetic energy and the pull are along the normal, for the centre of mass of the kicked atoms with any ligands that hung on them, less any that have broken away. Their moment is that within the PAW spheres, which hold only part of it.", "columns": ["fs", "rise_Å", "kinetic_energy_eV", "the_cell's_potential_energy_eV", "pull_back_eV_per_Å", "moment_μB"], "rows": [[13.7, 0.58, 18.21, 1.91, 5.49, 0.0], [25.08, 1.02, 15.87, 3.62, 5.01, 0.0], [39.47, 1.54, 13.37, 5.7, 4.5, 0.0], [53.89, 2.02, 11.5, 7.01, 3.06, 0.0], [69.73, 2.52, 9.86, 8.6, 4.77, 0.0], [89.2, 3.05, 6.58, 9.98, 6.54, 0.0], [110.76, 3.52, 4.56, 11.52, 0.96, 0.0], [137.45, 4.03, 3.67, 12.93, 0.27, 0.0], [163.75, 4.51, 3.53, 13.14, 1.86, 0.0], [194.62, 5.01, 2.29, 13.95, 3.62, 0.0], [231.51, 5.5, 1.87, 15.25, 2.13, 0.0], [273.51, 6.01, 1.68, 15.44, 2.95, 0.0]], "hardest_pull_eV_per_Å": 6.7, "at_a_rise_of_Å": 2.94, "as_HfClO₂_comes_clear": {"angle_from_the_normal_deg": 34, "kinetic_energy_of_its_sideways_motion_eV": 0.74, "kinetic_energy_of_its_rotation_and_vibration_eV": 1.42, "kinetic_energy_of_the_slab_eV": 1.99, "largest_move_of_an_atom_of_the_slab_Å": 0.89}}, "tests_of_the_method": {"The frozen removal energy in r²SCAN on a shifted 2×2 mesh": {"eV": 20.52, "difference_eV": -0.01, "difference_%": -0.1}}, "structure": {"about": "In Å, with atoms counted from 0.", "cell": [[11.045, 0.0, 0.0], [-0.301, 10.819, 0.0], [0.0, 0.0, 25.6]], "symbols": ["O", "O", "O", "Hf", "Hf", "O", "O", "O", "Hf", "O", "Hf", "Hf", "O", "O", "O", "O", "O", "Hf", "O", "Hf", "Hf", "O", "O", "O", "O", "O", "O", "Hf", "O", "O", "Hf", "O", "Hf", "Hf", "O", "Hf", "O", "O", "O", "Hf", "O", "H", "H", "O", "H", "H", "O", "H", "H", "O", "Hf", "O", "O", "O", "O", "O", "Hf", "Hf", "O", "O", "Hf", "O", "O", "Hf", "O", "O", "O", "O", "Hf", "O", "Hf", "O", "Hf", "O", "O", "O", "Hf", "O", "Hf", "O", "Hf", "Hf", "O", "O", "O", "O", "Hf", "O", "O", "O", "Hf", "O", "Cl", "Cl"], "positions": [[4.261, 1.958, 4.916], [9.528, 8.735, 4.066], [10.165, 4.413, 4.75], [1.026, 4.792, 4.981], [-0.088, 9.996, 4.558], [4.146, 7.474, 2.655], [6.901, 8.256, 4.61], [1.971, 3.436, 3.627], [3.057, 7.979, 4.209], [5.046, 4.194, 6.951], [2.333, 1.742, 4.914], [5.618, 2.347, 6.356], [9.872, 0.572, 5.287], [7.57, 2.533, 5.751], [1.544, 9.102, 3.87], [0.983, 5.385, 6.872], [2.018, 6.307, 4.3], [8.725, 8.243, 5.782], [9.403, 6.454, 6.39], [8.717, 4.309, 6.109], [5.617, 9.168, 6.042], [10.53, 9.066, 6.431], [4.279, 2.08, 8.061], [5.564, 0.263, 6.567], [1.72, 0.124, 5.932], [3.958, 7.954, 6.117], [6.887, 7.56, 6.973], [8.797, 1.012, 6.78], [7.66, 9.826, 6.836], [9.74, 2.813, 7.216], [-0.152, 6.857, 7.828], [7.726, 4.499, 7.956], [0.732, 10.249, 7.7], [0.517, 3.438, 7.92], [1.548, 3.061, 6.13], [6.206, 5.764, 7.69], [1.466, 8.172, 7.661], [6.846, 1.814, 8.203], [5.192, 9.052, 8.168], [3.387, 7.977, 8.179], [6.962, 5.309, 5.578], [6.879, 6.044, 4.958], [6.892, 8.544, 3.691], [1.034, 0.885, 3.479], [0.503, 1.544, 3.021], [2.618, 3.776, 3.006], [4.565, 9.685, 4.312], [4.377, 10.627, 4.22], [3.936, 6.808, 2.0], [4.176, 6.147, 8.299], [4.024, 3.97, 8.753], [9.424, 8.078, 8.837], [9.931, 0.183, 8.288], [10.334, 5.049, 8.616], [5.785, 4.45, 9.599], [2.812, 10.19, 8.565], [5.127, 0.289, 8.653], [7.387, 8.719, 8.738], [0.973, 1.478, 8.358], [3.861, 2.846, 10.591], [7.485, 3.15, 9.602], [-0.052, 3.118, 10.178], [0.492, 6.828, 9.937], [5.079, 4.352, 11.726], [6.792, 6.896, 9.401], [0.477, 9.924, 9.709], [4.434, 0.22, 10.579], [6.661, 10.434, 9.579], [10.75, 1.045, 10.006], [8.425, 4.729, 10.673], [10.415, 5.148, 10.6], [8.746, 1.655, 10.376], [2.27, 10.066, 10.736], [2.054, 4.017, 9.121], [6.352, 2.667, 11.214], [3.059, 8.129, 10.244], [10.291, 8.545, 10.79], [6.284, 5.814, 12.323], [7.618, 6.554, 11.18], [4.518, 3.045, 13.084], [7.693, 10.763, 11.241], [5.054, 1.372, 12.144], [1.565, 1.231, 11.08], [9.713, 10.443, 11.396], [6.688, 0.357, 12.596], [0.995, 4.919, 11.79], [1.952, 3.25, 10.988], [9.611, 6.784, 11.655], [3.443, 5.287, 11.024], [1.039, 8.615, 11.78], [2.11, 6.774, 11.452], [7.946, 8.663, 10.932], [3.343, -0.212, 13.205], [2.991, 6.936, 13.642]], "held_atoms": [0, 1, 2, 3, 4, 5, 6, 7, 8, 9, 10, 11, 12, 13, 14, 15, 16, 17, 18, 19, 20, 21, 22, 23, 24, 25, 26, 27, 28, 29, 30, 31, 32, 33, 34, 35, 36, 37, 38, 39, 40, 41, 42, 43, 44, 45, 46, 47, 48], "kicked_atoms": [81, 92], "direction_of_the_kick": [0, 0, 1], "moves_of_over_0.2_Å_by_the_end_of_the_trial_at_20.46_eV": {"O 52": [0.19, 0.03, -0.19], "O 54": [0.01, -0.38, 0.2], "Hf 57": [-0.04, -0.29, 0.12], "O 58": [0.14, 0.03, 0.14], "O 59": [-0.03, -0.19, 0.19], "Hf 60": [0.12, 0.08, -0.21], "Hf 63": [0.24, -0.86, 0.06], "O 64": [0.01, -0.39, 0.0], "O 66": [0.08, -0.54, 0.18], "O 69": [-0.08, -0.18, 0.15], "O 71": [0.12, 0.0, -0.41], "O 74": [0.34, -0.66, 0.18], "O 75": [-0.14, -0.22, -0.04], "O 77": [-0.18, -0.55, 0.05], "Hf 78": [-0.32, -0.19, 0.18], "O 79": [1.4, -1.08, 3.33], "Hf 80": [-0.25, 0.3, -0.24], "Hf 81": [1.35, 0.25, 6.01], "O 82": [0.09, -0.17, 0.11], "O 83": [-0.37, -0.09, -0.34], "O 84": [0.56, -0.22, 5.28], "O 87": [-0.31, -0.06, 0.03], "O 88": [-0.05, -0.33, 0.32], "Hf 90": [0.1, -0.26, 0.11], "O 91": [-0.6, -0.25, -0.03], "Cl 92": [3.32, 2.76, 7.22], "Cl 93": [-0.01, 0.23, 0.06]}}, "notes_on_the_results": {"doubts": ["At 19.39 eV, HfClO₂ came clear with no moment, though it has an odd number of electrons when neutral. So it's probably an ion there, and the binding that remains, 1.34 eV (7% of the kick), includes the cost of making it neutral. As an ion, it may leave after a weaker kick."]}, "run_times": ["r²SCAN relaxation in VASP (94 atoms): 753 s on 16 vCPUs (Intel Xeon).", "single point in VASP (r²SCAN), 8 runs (90 to 94 atoms): 254 to 2,903 s each on 16 vCPUs (AMD EPYC, Intel Xeon).", "single points of a free atom or molecule in VASP, in several spin states (r²SCAN), 5 runs (2 to 4 atoms): 149 to 499 s each on 16 vCPUs (AMD EPYC, Intel Xeon).", "a leg of a r²SCAN trajectory in VASP, 18 runs (94 atoms): 667 to 5,522 s each on 16 vCPUs (AMD EPYC, Intel Xeon).", "single points in VASP (r²SCAN, r²SCAN+rVV10, PBEsol, RPBE), 2 runs (92 to 94 atoms): 199 to 1,573 s each on 16 vCPUs (AMD EPYC).", "single points of a free atom or molecule in VASP, in several spin states (r²SCAN, r²SCAN+rVV10, PBEsol, RPBE) (2 atoms): 318 s on 16 vCPUs (AMD EPYC).", "r²SCAN single point in VASP, with Bader's charges by critic2 (94 atoms): 188 s on 16 vCPUs (Intel Xeon).", "single points in VASP (r²SCAN, HSE06), 2 runs (92 to 94 atoms): 1,119 to 5,360 s each on 16 vCPUs (AMD EPYC, Intel Xeon).", "single points of a free atom or molecule in VASP, in several spin states (r²SCAN, HSE06) (2 atoms): 328 s on 16 vCPUs (AMD EPYC)."]}